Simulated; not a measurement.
{"formula": "C16H12N2O", "space_group": "P2_1", "property": "electric field gradients and quadrupole couplings", "method": {"name": "r²SCAN+rVV10", "program": "dft", "known_error": "In our tests on 74 crystals, 83 quadrupole couplings of various elements lay typically 10% from the measured ones, and within 25% four times in five, though small ones can be far off."}, "notes": ["The gradients are for atoms at rest. Vzz is the tensor's principal value of largest size. A coupling is the size of eQVzz/h, for the isotope's tabulated quadrupole moment Q (Stone, IAEA, INDC(NDS)-0833, 2021). A site's number counts its element's sites in the structure's order.", "Our tests had no ²H, and no ¹⁴N in a molecule. Where water or a CH₃, NH₃ or NH₄ group turns, a measured coupling is an average, and can be far smaller."], "caution": "Some of these results are doubtful; see the notes after them.", "values": {"sites": {"C1": {"Vzz_1e21_V_per_m2": 3.14, "asymmetry": 0.03}, "C2": {"Vzz_1e21_V_per_m2": 3.74, "asymmetry": 0.07}, "C3": {"Vzz_1e21_V_per_m2": 2.55, "asymmetry": 0.24}, "C4": {"Vzz_1e21_V_per_m2": 1.02, "asymmetry": 0.1}, "C5": {"Vzz_1e21_V_per_m2": 2.38, "asymmetry": 0.54}, "C6": {"Vzz_1e21_V_per_m2": 3.34, "asymmetry": 0.12}, "C7": {"Vzz_1e21_V_per_m2": 3.45, "asymmetry": 0.11}, "C8": {"Vzz_1e21_V_per_m2": -2.22, "asymmetry": 0.51}, "C9": {"Vzz_1e21_V_per_m2": 2.04, "asymmetry": 0.49}, "C10": {"Vzz_1e21_V_per_m2": 2.24, "asymmetry": 0.16}, "C11": {"Vzz_1e21_V_per_m2": 4.21, "asymmetry": 0.16}, "C12": {"Vzz_1e21_V_per_m2": 2.69, "asymmetry": 0.07}, "C13": {"Vzz_1e21_V_per_m2": -2.06, "asymmetry": 0.84}, "C14": {"Vzz_1e21_V_per_m2": 3.11, "asymmetry": 0.07}, "C15": {"Vzz_1e21_V_per_m2": 2.39, "asymmetry": 0.25}, "C16": {"Vzz_1e21_V_per_m2": 3.01, "asymmetry": 0.17}, "H1": {"Vzz_1e21_V_per_m2": 2.84, "asymmetry": 0.08, "isotope": "2H", "quadrupole_coupling_size_MHz": 0.196, "highest_NQR_line_MHz": 0.151}, "H2": {"Vzz_1e21_V_per_m2": 2.61, "asymmetry": 0.06, "isotope": "2H", "quadrupole_coupling_size_MHz": 0.18, "highest_NQR_line_MHz": 0.138}, "H3": {"Vzz_1e21_V_per_m2": 2.86, "asymmetry": 0.07, "isotope": "2H", "quadrupole_coupling_size_MHz": 0.198, "highest_NQR_line_MHz": 0.152}, "H4": {"Vzz_1e21_V_per_m2": 2.84, "asymmetry": 0.05, "isotope": "2H", "quadrupole_coupling_size_MHz": 0.196, "highest_NQR_line_MHz": 0.15}, "H5": {"Vzz_1e21_V_per_m2": 2.84, "asymmetry": 0.04, "isotope": "2H", "quadrupole_coupling_size_MHz": 0.196, "highest_NQR_line_MHz": 0.149}, "H6": {"Vzz_1e21_V_per_m2": 2.89, "asymmetry": 0.03, "isotope": "2H", "quadrupole_coupling_size_MHz": 0.2, "highest_NQR_line_MHz": 0.151}, "H7": {"Vzz_1e21_V_per_m2": 2.83, "asymmetry": 0.02, "isotope": "2H", "quadrupole_coupling_size_MHz": 0.195, "highest_NQR_line_MHz": 0.148}, "H8": {"Vzz_1e21_V_per_m2": 2.87, "asymmetry": 0.05, "isotope": "2H", "quadrupole_coupling_size_MHz": 0.198, "highest_NQR_line_MHz": 0.151}, "H9": {"Vzz_1e21_V_per_m2": 2.76, "asymmetry": 0.05, "isotope": "2H", "quadrupole_coupling_size_MHz": 0.191, "highest_NQR_line_MHz": 0.146}, "H10": {"Vzz_1e21_V_per_m2": 2.89, "asymmetry": 0.07, "isotope": "2H", "quadrupole_coupling_size_MHz": 0.2, "highest_NQR_line_MHz": 0.153}, "H11": {"Vzz_1e21_V_per_m2": 2.88, "asymmetry": 0.04, "isotope": "2H", "quadrupole_coupling_size_MHz": 0.199, "highest_NQR_line_MHz": 0.151}, "H12": {"Vzz_1e21_V_per_m2": 2.87, "asymmetry": 0.05, "isotope": "2H", "quadrupole_coupling_size_MHz": 0.199, "highest_NQR_line_MHz": 0.151}, "O": {"Vzz_1e21_V_per_m2": -16.6, "asymmetry": 0.09, "isotope": "17O", "quadrupole_coupling_size_MHz": 10.3, "highest_NQR_line_MHz": 3.08}, "N1": {"Vzz_1e21_V_per_m2": -4.79, "asymmetry": 0.75, "Vzz_axis": "at 90° to its shortest bond (to N)", "isotope": "14N", "quadrupole_coupling_size_MHz": 2.37, "highest_NQR_line_MHz": 2.22}, "N2": {"Vzz_1e21_V_per_m2": 8.39, "asymmetry": 1.0, "isotope": "14N", "quadrupole_coupling_size_MHz": 4.15, "highest_NQR_line_MHz": 4.15}}}, "structure": {"cell": {"a": 3.779, "b": 15.48, "c": 9.312, "beta": 91.04}, "sites": [["C", "2a", 0.1068, -0.0033, 0.1792], ["C", "2a", -0.0514, 0.8688, 0.7429], ["C", "2a", 0.0873, 0.9279, 0.4117], ["C", "2a", -0.0946, 0.828, 0.8886], ["C", "2a", 0.0835, 0.5, 0.5304], ["C", "2a", 0.1808, 0.9266, 0.2685], ["C", "2a", 0.0602, 0.5685, 0.7651], ["C", "2a", 0.1961, 0.5086, 0.3842], ["C", "2a", 0.1562, 0.5726, 0.6213], ["C", "2a", 0.356, 0.5841, 0.3399], ["C", "2a", 0.3314, 0.654, 0.5727], ["C", "2a", 0.3256, 0.2163, 0.7971], ["C", "2a", 0.4338, 0.5738, 0.1938], ["C", "2a", 0.4021, 0.2243, 0.65], ["C", "2a", 0.433, 0.6572, 0.4214], ["C", "2a", 0.4038, 0.1429, 0.8774], ["H", "2a", 0.1804, 0.995, 0.0674], ["H", "2a", 0.1909, 0.3301, 0.3385], ["H", "2a", 0.1516, 0.8729, 0.4792], ["H", "2a", 0.3726, 0.3222, 0.0841], ["H", "2a", 0.0403, 0.8654, 0.9722], ["H", "2a", 0.1219, 0.6239, 0.8321], ["H", "2a", 0.0209, 0.7635, 0.8838], ["H", "2a", 0.3162, 0.8706, 0.2264], ["H", "2a", 0.2268, 0.8709, 0.7143], ["H", "2a", 0.1957, 0.2699, 0.8492], ["H", "2a", 0.3303, 0.283, 0.5931], ["H", "2a", 0.3408, 0.1398, 0.9904], ["O", "2a", 0.3849, 0.7148, 0.6559], ["N", "2a", 0.1889, 0.4571, 0.2651], ["N", "2a", 0.3297, 0.4941, 0.1485]], "relaxed_in": "r²SCAN+rVV10", "starting_structure": "a measured one from the Crystallography Open Database"}, "ground_state": {"method": "r²SCAN+rVV10", "program": "dft", "energy_above_hull_meV_per_atom": 203, "magnetic_order": "none"}, "notes_on_the_results": {"notes": ["By Löwdin's projections, N1's p orbital along the axis of Vzz holds 1.41 electrons, and the two across it 1.14 each on average; N2's p orbital along the axis of Vzz holds 0.98 electrons, and the two across it 1.40 each on average. These counts move charge from anions to cations, so they compare only between sites with like neighbours, and to about 0.03 electron. In our tests such counts followed large changes of a gradient, but not always those of about 10%.", "Where the asymmetry is near 1, Vzz's sign and axis say little.", "The remaining notes are on the crystal's structure and ground state.", "The crystal's relaxation moved far from the starting structure.", "Its volume ends 9% smaller than in the measured structure from which it began. The calculation leaves out thermal and zero-point expansion.", "In our tests on crystals of molecules, so narrow a gap in r²SCAN+rVV10 was typically 25 to 40% narrower than HSE06's, which may itself be too narrow."]}, "run_times": {"this_property": ["r²SCAN+rVV10 single point with electric field gradients (62 atoms, 72 k-points): 29 s on 16 vCPUs (Intel Xeon).", "r²SCAN+rVV10 single point (62 atoms, 72 k-points): 79 s on 16 vCPUs (Intel Xeon).", "Together these used 29 vCPU-minutes."]}}